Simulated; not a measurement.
{"formula": "CdZnTe2", "space_group": "P-4m2", "property": "phonon spectrum", "method": {"name": "harmonic phonons by finite displacements in r²SCAN+rVV10", "program": "The DFT code for the forces and phonopy 4.13 for the interpolation, with our own scripts for the force constants and sums", "known_error": "In our tests of r²SCAN on insulators without moments, the highest optical frequency at Γ, without any longitudinal shift, was typically 1.3% from the measured one (91 crystals) and the entropy at 298 K 1.2% (62), with nine in ten within about 6 and 4%, but one soft polar mode was 30% too low."}, "notes": ["The force constants are from frozen waves at 7 distinct wavevectors, on a superlattice that is at least 12 Å across.", "The LO–TO splitting is from Born charges and ε∞ found by perturbation theory with r²SCAN.", "The optical frequencies at Γ are without the shift of the longitudinal modes.", "The sums over the modes are given whether or not the crystal survives to each temperature, and leave out anharmonicity and thermal expansion.", "An instability between the calculated wavevectors could be missed, as could a weak one to a uniform strain.", "The Debye temperature is that of a Debye spectrum with the same mean frequency, and can lie far from the usual one, which rests on the sound waves.", "The dispersion's lines are in the reciprocal axes of the conventional cell, and run from Γ up to the wave that doubles the primitive cell. A point with * is interpolated, which is least sure for the lowest branches, and can make a real mode imaginary. At ζ = 0 the longitudinal modes have their shift for that direction.", "The values leave out spin–orbit coupling.", "The remaining notes are on the crystal's structure and ground state.", "The gap in r²SCAN+rVV10 is typically 20 to 30% too narrow, by our tests.", "With spin–orbit coupling a gap in r²SCAN+rVV10 is usually too narrow, so it needn't be nearer the real one than the gap without."], "structure": {"cell": {"a": 4.436, "c": 6.346}, "sites": [["Cd", "1a", 0, 0, 0], ["Zn", "1c", 0.5, 0.5, 0.5], ["Te", "2g", 0, 0.5, 0.2705]], "relaxed_in": "r²SCAN+rVV10", "starting_structure": "an ordered model of a disordered alloy, made by putting other elements into a structure from the Materials Project or the Crystallography Open Database and relaxing it with the learned potential PET-OMat"}, "values": {"has_imaginary_modes": false, "highest_frequency_cm-1": 191, "optical_frequencies_at_gamma_cm-1": [42, 42, 138, 145, 149, 149, 170, 170, 172], "highest_longitudinal_frequency_at_gamma_cm-1": 191, "frequencies_at_zone_boundary_cm-1": {"R": [31, 33, 35, 37, 118, 127, 148, 152, 157, 165, 170, 172], "Z": [34, 34, 45, 45, 80, 87, 147, 147, 169, 169, 170, 189], "M": [36, 42, 42, 52, 134, 140, 147, 147, 159, 162, 170, 170], "X": [37, 43, 57, 58, 103, 105, 147, 148, 166, 169, 169, 174], "A": [50, 60, 60, 62, 126, 127, 138, 138, 165, 167, 167, 171]}, "dispersion_cm-1": {"(ζ, 0, 0)": {"ζ = 0": [0, 0, 0, 42, 42, 138, 145, 149, 155, 170, 172, 190], "ζ = 1/8*": [14, 20, 31, 44, 49, 134, 144, 149, 159, 170, 170, 189], "ζ = 1/4*": [26, 39, 46, 53, 64, 127, 143, 149, 164, 167, 170, 184], "ζ = 3/8*": [33, 45, 52, 58, 86, 118, 145, 148, 167, 167, 169, 177], "ζ = 1/2": [37, 43, 57, 58, 103, 105, 147, 148, 166, 169, 169, 174]}, "(ζ, ζ, 0)": {"ζ = 0": [0, 0, 0, 42, 42, 138, 145, 149, 155, 170, 172, 190], "ζ = 1/8*": [23, 27, 40, 47, 53, 132, 140, 152, 160, 166, 171, 188], "ζ = 1/4*": [38, 42, 49, 64, 81, 128, 137, 156, 160, 162, 171, 183], "ζ = 3/8*": [39, 46, 46, 57, 116, 132, 143, 157, 158, 160, 170, 176], "ζ = 1/2": [36, 42, 42, 52, 134, 140, 147, 147, 159, 162, 170, 170]}, "(0, 0, ζ)": {"ζ = 0": [0, 0, 0, 42, 42, 138, 149, 149, 152, 170, 170, 191], "ζ = 1/8*": [12, 12, 22, 43, 43, 131, 149, 149, 157, 170, 170, 191], "ζ = 1/4*": [22, 22, 44, 44, 44, 117, 148, 148, 164, 169, 169, 190], "ζ = 3/8*": [30, 30, 45, 45, 64, 102, 148, 148, 169, 169, 169, 189], "ζ = 1/2": [34, 34, 45, 45, 80, 87, 147, 147, 169, 169, 170, 189]}}, "density_of_states": {"bin_width_cm-1": 10, "percent_of_modes": [0, 0, 1, 8, 13, 8, 3, 1, 1, 2, 3, 5, 4, 1, 10, 9, 19, 9, 3, 0]}, "mean_frequency_cm-1": 114, "mean_frequency_by_element_cm-1": {"Cd": 99, "Zn": 133, "Te": 112}, "debye_temperature_of_the_mean_frequency_K": 218, "widest_gap_cm-1": 0, "zero_point_energy_meV_per_atom": 21.2, "vibrational_free_energy_meV_per_atom": {"50 K": 20, "100 K": 12, "200 K": -17, "298 K": -57, "600 K": -225, "1000 K": -508}, "vibrational_entropy_J_per_K_mol_atoms": {"50 K": 8.6, "100 K": 19.6, "200 K": 34.6, "298 K": 44.2, "600 K": 61.3, "1000 K": 74.0}, "isochoric_heat_capacity_J_per_K_mol_atoms": {"50 K": 11.9, "100 K": 19.5, "200 K": 23.3, "298 K": 24.2, "600 K": 24.8, "1000 K": 24.9}, "isochoric_specific_heat_at_298_K_J_per_g_K": 0.224, "mean_on_site_force_constant_N_per_m": {"Cd": 83, "Zn": 79, "Te": 115}, "rms_displacement_along_one_axis_at_298_K_Å": {"Cd": 0.141, "Zn": 0.135, "Te": 0.118}, "rms_displacement_along_one_axis_at_0_K_Å": {"Cd": 0.047, "Zn": 0.052, "Te": 0.041}, "rms_displacement_by_axis_at_298_K_Å": {"Cd": {"c": 0.137, "perpendicular to c": 0.143}, "Zn": {"c": 0.136, "perpendicular to c": 0.134}, "Te": {"c": 0.117, "perpendicular to c": 0.118}}}, "ground_state": {"method": "r²SCAN+rVV10", "program": "dft", "energy_above_hull_meV_per_atom": 12, "magnetic_order": "none"}, "notes_on_the_results": {"notes": ["The zone's boundary is listed only where a wave doubles the cell. The softest mode there has 55% of its kinetic energy on Cd and 45% on Te, and moves the atoms mostly perpendicular to c. Cd moves furthest.", "The spectrum has no gap wider than 6 cm⁻¹.", "The remaining notes are on the crystal's structure and ground state.", "Another structure of this formula, one from the Materials Project in space group I-42d, lies 8 meV per atom below the crystal."]}, "run_times": {"this_property": ["r²SCAN+rVV10 single point, 7 runs (4 atoms, 256 k-points): 10 to 18 s each on 4 vCPUs (AMD EPYC), summing to 1.9 min.", "r²SCAN+rVV10 single point, 21 runs: from 8 s (8 atoms, 128 k-points) to 28 s (16 atoms, 64 k-points) on 16 vCPUs (AMD EPYC), summing to 5.2 min.", "r²SCAN DFPT permittivity and Born charges with their ground state (4 atoms, 245 k-points, 700-point k-mesh for the density and further k-points of its own for the field's response): 1.7 min on 4 vCPUs (Intel Xeon Platinum 8375C).", "phonopy, phonon spectrum and thermal properties from given force constants (4 atoms): 1 s on 4 vCPUs (Intel Xeon).", "phonopy, phonon density of states from given force constants (4 atoms): 1 s on 4 vCPUs (Intel Xeon).", "phonopy, phonon dispersion from given force constants (4 atoms): 1 s on 4 vCPUs (Intel Xeon).", "Together these used 97 vCPU-minutes."]}}